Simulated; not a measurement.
{"formula": "Rb2FeNpO6", "space_group": "Fm-3m", "property": "magnetic ground state among collinear orders", "method": {"name": "r²SCAN+U (U = 2.5 eV on Fe and 1 eV on Np)", "program": "dft", "known_error": "On oxides and halides with a U in our tests, it told rightly whether a magnet has a net moment or is an antiferromagnet in 158 of 184, missed measured ordered moments by 0.3 μB on average, and gave an order to 10 of 11 that really have none."}, "notes": ["The moments are spins alone, and a site's is that within a sphere whose radius is about 0.4 of its atom's shortest bond.", "The values with spin–orbit coupling rest on a further run, with no atom moved and the spins started along c. All the others leave it out.", "In our tests on oxides, the gap in r²SCAN with a U missed measured ones by 0.5 eV on average, and was about as often too wide as too narrow.", "With spin–orbit coupling a gap in r²SCAN+U is usually too narrow, so it needn't be nearer the real one than the gap without."], "caution": "Some of these results are doubtful; see the notes after them.", "values": {"magnetic_order": "antiferromagnetic", "kind_of_order_is_decided_in_this_method": true, "net_moment_μB_per_formula_unit": 0.0, "site_moments_μB": {"Fe": [4.01, -4.01], "Np": [0.09, -0.09], "O": [0.05, -0.05]}, "with_spin_orbit": {"sizes_of_spin_moments_μB": {"Fe": 4.0}}, "without_it_on_the_same_k_points": {"sizes_of_spin_moments_μB": {"Fe": 4.01}}, "list_of_orders": [{"order": "the ground state's order (spins opposed in 2/3 of the Fe–Fe pairs at 5.81 Å)", "energy_meV_per_magnetic_atom": -5.0}, {"order": "parallel spins", "energy_meV_per_magnetic_atom": 0}, {"order": "spins opposed in half of the Fe–Fe pairs at 5.81 Å", "energy_meV_per_magnetic_atom": 22}, {"order": "no moments", "energy_meV_per_magnetic_atom": 3105}]}, "structure": {"cell": {"a": 8.213}, "sites": [["Rb", "8c", 0.25, 0.25, 0.25], ["Fe", "4a", 0, 0, 0], ["Np", "4b", 0.5, 0.5, 0.5], ["O", "24e", 0.2524, 0, 0]], "relaxed_in": "r²SCAN+U (U = 2.5 eV on Fe and 1 eV on Np)", "starting_structure": "a calculated one from the Alexandria database"}, "ground_state": {"method": "r²SCAN+U", "program": "dft", "energy_above_hull_meV_per_atom": 129}, "notes_on_the_results": {"notes": ["By their coarse meshes of k-points, the list's energies can be several meV off.", "Spins are opposed in 2/3 of the Fe–Fe pairs at 5.81 Å and in none at 8.21 Å. The spins form alternating (100) layers, 4.1 Å apart.", "This is the lowest state found from four collinear starts. The list's distances and energies, per Fe, are from rougher runs with fewer k-points, on the structure relaxed from parallel spins. With the full k-points, and relaxed only where that promised a gain, this state lies 4.7 meV per Fe below parallel spins. Relaxing this order promised next to no gain, so its structure is the one to which the parallel start relaxed. In the list, the state at +3105 is a metal."]}}